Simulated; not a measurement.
{"formula": "CaPt2Si2", "space_group": "P4/nmm", "property": "orbital make-up of the electronic states", "method": {"name": "r²SCAN, with Löwdin's projections of the states", "program": "our DFT code", "known_error": "In our tests on 61 crystals, our DFT code and VASP agreed within 0.05 eV on a centre and 1 point on a share nine times in ten, but another choice of orbitals often changes a share by 10 to 60% of itself, and typically moves a centre by 0.1 eV, or by 0.3 for an early metal's d and 0.7 for a metal's p."}, "notes": ["Our DFT code projects the states on free atoms' orbitals, made orthogonal by Löwdin's method, and our own script averages over energy, so counts and shares are approximate.", "A shell's centre is the mean energy of the middle 80% of its filled states, over all its element's atoms, and its marks are the means around their 10% and 90% points. Its count includes its share of the bonds, so a formally empty shell has one too.", "Energies are from the Fermi level, and states are counted down to −12 eV, or −17 for Si 3p. A shell may have gaps between its marks, so its centre is a mean and needn't be a level. Weight in a distant band can pull a mark far out, and the centre too.", "Densities of states are of both spins, and are converged to about 5%, except beside narrow peaks and in dips. Those at the Fermi level are averaged over about 0.1 eV, so beside a steep edge they take in its tail.", "The rest of the states lies in shells that aren't named, such as most elements' outer s, or in no orbital, as between the atoms. Most metals' empty p shells aren't projected on, so their neighbours' counts and shares take in part of that weight.", "The empty d shell of Ca is projected on for the shares, and not for the counts.", "The d shell of Ca is wide enough to take in part of the neighbours' states, so its weight at the Fermi level can be too high.", "These states are calculated without spin–orbit coupling, which would split Pt 5d."], "structure": {"origin_choice": 2, "cell": {"a": 4.181, "c": 9.94}, "sites": [["Ca", "2c", 0.25, 0.25, 0.2549], ["Pt", "2a", 0.75, 0.25, 0], ["Pt", "2c", 0.25, 0.25, 0.6264], ["Si", "2b", 0.75, 0.25, 0.5], ["Si", "2c", 0.25, 0.25, 0.8686]], "relaxed_in": "r²SCAN", "starting_structure": "a calculated one from the Open Quantum Materials Database"}, "values": {"filled_shells": {"Pt 5d": {"electrons_per_atom": 9.0, "centre_eV": -4.43, "lower_mark_eV": -6.5, "upper_mark_eV": -2.3}, "Si 3p": {"electrons_per_atom": 3.0, "centre_eV": -4.11, "lower_mark_eV": -7.3, "upper_mark_eV": -0.6}}, "states_at_the_fermi_level_per_eV_per_atom": 0.41, "mean_states_per_eV_per_atom_in_ranges_from_the_fermi_level": {"−1.5 to 0 eV": 0.42, "−0.3 to 0 eV": 0.52, "0 to 0.3 eV": 0.37, "0 to 1.5 eV": 0.35}, "shares_at_the_fermi_level_percent": {"Si 3p": 37, "Pt 5d": 33, "Ca 3d": 16, "the rest": 14}, "states_at_the_fermi_level_per_eV_per_atom_of_its_element": {"Ca 3d": 0.33, "Pt 5d": 0.33, "Si 3p": 0.38}}, "ground_state": {"method": "r²SCAN", "program": "our DFT code", "energy_above_hull_meV_per_atom": 0, "magnetic_order": "none"}, "notes_on_the_results": {"notes": ["Within 1.5 eV of the Fermi level the density of states, per eV and atom and averaged over about 0.1 eV, is highest (0.59) at −0.25 eV. Within 1.5 eV of the Fermi level it is lowest (0.27) at the upper end of that range."]}, "run_times": {"this_property": ["Our DFT code, r²SCAN single point with density of states, 2 runs (10 atoms, 324 k-points, 1,792-point k-mesh for the density of states): 12 to 16 s each on 16 vCPUs (AMD EPYC).", "Of these, the runs added for the analysis of the shells (methods run: r²SCAN) used 4.3 vCPU-minutes.", "Of these, the runs added for the analysis of the Fermi level (methods run: r²SCAN) used 3.2 vCPU-minutes.", "A calculation may also rest on runs that weren't added for it."]}}